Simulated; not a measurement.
{"film": "amorphous InGaZnO₄ (cooled at 270 K/ps)", "defect": "an oxygen vacancy", "method": "Plane-wave PAW DFT in VASP 6.6.1, with the potentials In_d, Ga_d_GW, Zn, O and H, at 450 eV, in a periodic amorphous cell of about 72 metal atoms, made self-consistent at the one k-point (¼, ¼, ¼). Each run begins with a rough one in PBEsol, which in a charged cell gives a BRMIX warning, as it starts from neutral atoms. Every run is a single point at a structure that r²SCAN relaxed in our DFT code, in a cell that a learned potential had quenched. A defect's structure is a minimum from a search about one site. It needn't be the lowest there, nor its charge the stable one. The cell has one defect for about 100 O, and a uniform background cancels any charge. Its O are matched to the perfect film's by the least movement, which also names any vacant site, and a distance from the defect is from the nearest of that site and its H. The O K edge is the absorption of X-rays by one O's 1s electron, in the dipole approximation, as the mean of three polarisations. The cell is made self-consistent, without spin, with a whole 1s electron or half of one taken from that O and from the cell, in the meta-GGA r²SCAN or LAK. With that density held, the empty levels are found at four special k-points. A line's energy is its level, plus the cost in total energy of the whole hole in the same functional, plus one constant for each method, which puts crystalline ZnO's highest peak at 537.6 eV, the median of seven published spectra, which span 1.1 eV. Lines are Gaussians, 1 eV wide at half height, and there are no vibrations or excitations of a second electron. Everything is for 528 to 548 eV. The edge is where the cross-section first reaches 0.25 Mb, the mean energy is weighted by it, and a peak is a maximum that stands out by 3% of the highest. An initial-state shift is the depth of r²SCAN's 1s level with no hole, less the mean in the perfect cell. For that, the levels of the half of the atoms that lie furthest from the defect are aligned with the perfect cell's. The O is the hydroxyl's, or at a vacancy the one within 4 Å whose level the vacancy changes most, up or down. It's compared with the O at the same site of the perfect film. A film's spectrum would be the mean over all its O. The initial-state shifts aren't corrected for the charged defect's periodic images or background. In, Ga and Zn count as bonded to O within 2.65, 2.35 and 2.5 Å, and to H within 2.45, 2.2 and 2.25, and H to O within 1.3.", "film's_making": "The film is modelled by 8 cubic, periodic and stoichiometric cells of 168 atoms, with no surface and no hydrogen of their own. A learned potential cooled each from a melt, at 270 K/ps from 1,900 to 700 K, at no pressure. r²SCAN relaxed the cells to zero pressure, though a cube keeps a shear stress of about 1 GPa, and aged them: it put a vacancy (neutral, and +2) or a proton at each O, or a hydride beside each metal atom, relaxed, undid that and relaxed again, and kept any form that was over 0.04 eV lower with no O–O or metal–metal bond. A wider search can still find lower ones. A sputtered or ALD film isn't made so, and its structure may differ.", "known_errors": "At three sites in r²SCAN with a whole hole, a 3×3×3 mesh in place of the four k-points changed the cross-section by 1% on average, and moved the edge and peaks by at most 0.1 eV, though a faint peak can come or go. No larger cell was tried, and no second code has repeated a spectrum.", "lab_check": "Six measured peaks of crystalline β-Ga₂O₃, In₂O₃ and Mg(OH)₂ were compared with our nearest ones. On the scale that we had fixed beforehand, from the highest peaks of ZnO and MgO, r²SCAN's with a whole hole were 1.0 eV off on average, or 30% of the peaks' spacing, which misses our bar of 15%. That matched different peaks of MgO, so after seeing the spectra we set the scale here on ZnO alone. On it the miss is 0.5 eV (15%) with a whole hole in either functional, which is no fresh test. Half a hole does as well on the oxides, but gives no separate first peak in the hydroxide. The heights weren't checked, and we found no measured spectrum of a film like these or of a defect.", "series": "O K edges: oxygen vacancies in amorphous InGaZnO₄ (cooled at 270 K/ps)", "cell": {"name": "cell 6, site 80", "atoms_with_no_defect": "In24 Ga24 Zn24 O96", "side_Å": 12.91, "film's_density_g/cm³": 5.75}, "charge": "+2", "metals_about_the_vacant_site_in_the_perfect_film": "In2Zn", "atoms_within_4_Å_of_the_defect_or_described_below,_by_their_numbers_in_this_cell,_xyz_in_Å": "the vacant site: 0.00 0.00 0.00; Zn 48: -1.27 -1.35 0.73; In 11: -0.47 1.94 0.31; O 129: -1.70 0.34 1.33; O 156: 1.12 1.21 1.46; O 119: -1.43 1.49 -1.54; In 5: -0.80 -0.39 -2.48; O 87: -2.34 -1.13 -1.10; Ga 42: 0.43 0.51 3.01; O 77: 0.37 -1.30 2.77; O 86: 0.83 0.84 -2.87; O 140: 0.11 -2.19 -2.30; O 107: -0.69 -3.08 0.45; Ga 45: 1.98 1.80 -1.84; O 155: 1.13 2.99 -0.79; O 159: 3.11 0.88 -0.64; Ga 31: 2.91 1.57 1.13; Zn 70: -3.31 0.56 -1.36; O 123: 2.83 -2.28 -0.89; Zn 52: 1.99 -1.96 -2.66; O 164: -1.33 3.56 1.13", "O": "atom 107", "is": "the most changed O within 4 Å", "neighbours_(and_how_many_O_each_metal_has)": "Zn at 1.85 Å (3 O), In at 2.03 Å (4 O), In at 2.22 Å (6 O)", "from_the_defect_Å": 3.19, "in_the_perfect_film": "Zn at 1.96 Å (4 O), In at 2.03 Å (5 O), In at 2.13 Å (6 O)", "moved_from_there_Å": 0.08, "initial-state_shift_in_r²SCAN_eV": 0.26, "of_which_the_change_from_the_perfect_film_eV": 0.76, "absorption_in_the_perfect_film": {"cross-section_in_Mb_at_every_0.5_eV_from_528_eV": {"r²SCAN, whole hole": "0.00 0.00 0.00 0.00 0.03 0.12 0.27 0.49 0.64 0.66 0.67 0.65 0.59 0.54 0.60 0.73 0.73 0.69 0.72 0.84 0.92 0.90 0.78 0.64 0.55 0.50 0.44 0.38 0.33 0.30 0.28 0.25 0.23 0.24 0.26 0.30 0.29 0.28 0.29 0.32 0.34", "r²SCAN, half a hole": "0.00 0.00 0.00 0.02 0.05 0.14 0.31 0.48 0.59 0.71 0.83 0.81 0.63 0.55 0.64 0.71 0.73 0.74 0.82 0.94 1.09 1.18 1.05 0.86 0.76 0.68 0.59 0.50 0.44 0.39 0.34 0.29 0.28 0.30 0.33 0.32 0.30 0.30 0.32 0.34 0.36", "LAK, whole hole": "0.00 0.00 0.00 0.01 0.05 0.14 0.29 0.49 0.61 0.64 0.65 0.63 0.59 0.55 0.61 0.72 0.71 0.67 0.71 0.83 0.88 0.84 0.73 0.61 0.53 0.47 0.42 0.36 0.32 0.30 0.28 0.25 0.23 0.24 0.26 0.29 0.28 0.27 0.29 0.32 0.33"}, "peaks_in_eV_(and_Mb)": {"r²SCAN, whole hole": "533.0 (0.67), 535.7 (0.75), 538.1 (0.92)", "r²SCAN, half a hole": "533.2 (0.85), 538.4 (1.18), 545.1 (0.34)", "LAK, whole hole": "532.8 (0.65), 535.7 (0.73), 537.9 (0.88)"}, "edge_eV": {"r²SCAN, whole hole": 530.93, "r²SCAN, half a hole": 530.85, "LAK, whole hole": 530.88}, "mean_energy_eV": {"r²SCAN, whole hole": 538.02, "r²SCAN, half a hole": 538.19, "LAK, whole hole": 537.98}}, "absorption_with_the_defect": {"cross-section_in_Mb_at_every_0.5_eV_from_528_eV": {"r²SCAN, whole hole": "0.00 0.00 0.00 0.00 0.02 0.13 0.31 0.46 0.59 0.67 0.76 0.96 1.09 0.89 0.61 0.50 0.41 0.41 0.42 0.43 0.47 0.53 0.61 0.71 0.70 0.59 0.46 0.40 0.37 0.41 0.48 0.55 0.52 0.44 0.37 0.36 0.37 0.36 0.35 0.35 0.35", "r²SCAN, half a hole": "0.00 0.00 0.00 0.00 0.03 0.13 0.33 0.55 0.62 0.64 0.80 1.08 1.24 1.03 0.80 0.63 0.54 0.50 0.50 0.52 0.55 0.62 0.73 0.79 0.81 0.73 0.59 0.48 0.46 0.49 0.54 0.61 0.61 0.51 0.46 0.46 0.44 0.40 0.38 0.38 0.41", "LAK, whole hole": "0.00 0.00 0.00 0.00 0.04 0.17 0.33 0.46 0.61 0.72 0.85 1.03 1.00 0.73 0.54 0.46 0.40 0.40 0.40 0.41 0.45 0.50 0.59 0.69 0.68 0.57 0.46 0.40 0.37 0.40 0.48 0.52 0.49 0.41 0.37 0.36 0.37 0.35 0.34 0.35 0.35"}, "peaks_in_eV_(and_Mb)": {"r²SCAN, whole hole": "533.9 (1.09), 539.7 (0.72), 543.6 (0.55)", "r²SCAN, half a hole": "533.9 (1.24), 539.9 (0.81), 543.7 (0.63)", "LAK, whole hole": "533.7 (1.06), 539.7 (0.70), 543.5 (0.52)"}, "edge_eV": {"r²SCAN, whole hole": 530.84, "r²SCAN, half a hole": 530.83, "LAK, whole hole": 530.73}, "mean_energy_eV": {"r²SCAN, whole hole": 538.43, "r²SCAN, half a hole": 538.5, "LAK, whole hole": 538.35}}, "change_from_the_perfect_film_eV": {"edge": {"r²SCAN, whole hole": -0.09, "r²SCAN, half a hole": -0.02, "LAK, whole hole": -0.14}, "mean energy": {"r²SCAN, whole hole": 0.41, "r²SCAN, half a hole": 0.31, "LAK, whole hole": 0.38}}, "run_times": ["r²SCAN ground state, with core levels and field gradients, in VASP, 2 runs (167 to 168 atoms): 442 to 670 s each on 16 vCPUs (AMD EPYC, Intel Xeon).", "r²SCAN single point with a core hole, and its absorption at that density, in VASP, 2 runs (167 to 168 atoms): 3,044 to 3,284 s each on 16 vCPUs (AMD EPYC).", "r²SCAN single point with half a core hole, and its absorption at that density, in VASP, 2 runs (167 to 168 atoms): 2,207 to 3,537 s each on 16 vCPUs (AMD EPYC, Intel Xeon).", "LAK single point with a core hole, and its absorption at that density, in VASP, 2 runs (167 to 168 atoms): 2,220 to 2,402 s each on 16 vCPUs (Intel Xeon).", "LAK ground state, with core levels and field gradients, in VASP, 2 runs (167 to 168 atoms): 645 to 910 s each on 16 vCPUs (AMD EPYC, Intel Xeon)."]}